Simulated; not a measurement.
{"formula": "VPdSi", "space_group": "Pnma", "property": "altermagnetism and spin splitting", "method": {"name": "r²SCAN", "program": "dft", "known_error": "Its classing of a given order agreed with a second analysis for all 137 antiferromagnets in our tests, so it is as sure as the calculated order and structure."}, "notes": ["These values belong to the calculated collinear order, which may well not be the real one, and another order would have others.", "The remaining notes are on the crystal's structure and ground state.", "r²SCAN can give a metal moments that are too large, or that the real one lacks, and can choose the wrong order.", "r²SCAN's large moments on V made several metals' volumes over 5% too large in our tests."], "structure": {"cell": {"a": 6.151, "b": 3.821, "c": 7.269}, "sites": [["V", "4c", 0.0294, 0.25, 0.1755], ["Pd", "4c", 0.1489, 0.25, 0.5629], ["Si", "4c", 0.2554, 0.25, 0.8752]], "relaxed_in": "r²SCAN", "starting_structure": "a calculated one from the Alexandria database"}, "values": {"is_altermagnet": false, "largest_spin_moment_within_a_sphere_μB": 1.9, "best_other_order_less_best_altermagnet_meV_per_magnetic_atom": -112}, "ground_state": {"method": "r²SCAN", "program": "dft", "energy_above_hull_meV_per_atom": 56, "magnetic_order": "antiferromagnetic"}, "notes_on_the_results": {"notes": ["In the calculated order, spins are opposed in all of the V–V pairs at 3.21 Å and in all at 3.26 Å. The real crystal's pattern can be another.", "It isn't an altermagnet, since an inversion takes one spin's atoms to the other's, which makes the two spins' bands the same at every k-point. Of the orders that were searched, the best altermagnet lies 112 meV per V higher. That compares the best order of each sort on the structure and k-points of the search's rougher runs, and so leaves out what each gains by relaxing."]}}